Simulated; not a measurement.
{"formula": "Fe3Al2Si4", "space_group": "Cmcm", "property": "electric field gradients and quadrupole couplings", "method": {"name": "r²SCAN", "program": "dft", "known_error": "In our tests on 74 crystals, 83 quadrupole couplings of various elements lay typically 10% from the measured ones, and within 25% four times in five, though small ones can be far off."}, "notes": ["The gradients are for atoms at rest. Vzz is the tensor's principal value of largest size. A coupling is the size of eQVzz/h, for the isotope's tabulated quadrupole moment Q (Stone, IAEA, INDC(NDS)-0833, 2021). A site's number counts its element's sites in the structure's order.", "The remaining notes are on the crystal's structure and ground state.", "r²SCAN puts the magnetic metals Cr, Fe and Co too low in energy beside many of their compounds, so one that has been made can seem unstable, most of all where that element is among its competing phases."], "caution": "Some of these results are doubtful; see the notes after them.", "structure": {"cell": {"a": 3.626, "b": 12.121, "c": 9.977}, "sites": [["Fe", "4c", 0, 0.1471, 0.25], ["Fe", "8f", 0, 0.35, 0.1258], ["Al", "8f", 0, 0.4425, 0.6097], ["Si", "4c", 0, 0.7585, 0.25], ["Si", "4c", 0, 0.9539, 0.25], ["Si", "8f", 0, 0.1809, 0.0134]], "relaxed_in": "r²SCAN", "starting_structure": "a measured one from the Crystallography Open Database"}, "values": {"sites": {"Fe1": {"Vzz_1e21_V_per_m2": -5.57, "asymmetry": 0.22}, "Fe2": {"Vzz_1e21_V_per_m2": 3.03, "asymmetry": 0.09}, "Al": {"Vzz_1e21_V_per_m2": 1.07, "asymmetry": 0.93, "Vzz_axis": "along a", "isotope": "27Al", "quadrupole_coupling_size_MHz": 3.81, "highest_NQR_line_MHz": 1.02}, "Si1": {"Vzz_1e21_V_per_m2": -5.12, "asymmetry": 0.8}, "Si2": {"Vzz_1e21_V_per_m2": 4.14, "asymmetry": 0.18}, "Si3": {"Vzz_1e21_V_per_m2": 3.05, "asymmetry": 0.05}}}, "ground_state": {"method": "r²SCAN", "program": "dft", "energy_above_hull_meV_per_atom": 26, "magnetic_order": "none"}, "notes_on_the_results": {"notes": ["By Löwdin's projections, Al's p orbital along the axis of Vzz holds 0.67 electrons, and the two across it 0.76 each on average. These counts move charge from anions to cations, so they compare only between sites with like neighbours, and to about 0.03 electron. So small an imbalance says little about the gradient.", "At Fe1, Fe2, Si1, Si2 and Si3, a coarser mesh of k-points may change the gradient by up to a quarter, or by 0.04 × 10²¹ V/m² where it is small.", "Where the asymmetry is near 1, Vzz's sign and axis say little."]}, "run_times": {"this_property": ["r²SCAN single point with electric field gradients, 2 runs (18 atoms): 18 s (432 k-points) and 32 s (864 k-points) on 16 vCPUs (AMD EPYC).", "r²SCAN single point (18 atoms, 432 k-points): 13 s on 16 vCPUs (AMD EPYC).", "Together these used 17 vCPU-minutes."]}}